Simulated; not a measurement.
{"formula": "PbICl", "space_group": "Pnma", "property": "core-level shift in X-ray photoemission", "of": {"line": "I 3d", "reference": "PbI₂, in space group 164"}, "method": {"name": "r²SCAN without spin–orbit coupling, with a core electron taken out of one atom in a supercell of 48 atoms, and the valence electrons relaxed (ΔSCF). Our own script subtracts the reference crystal's result", "program": "VASP 6.6.1, with our DFT code and pydefect 0.10.1 for a charged supercell's images", "known_error": "Our only tests on halogens were five lines of Cl, Br and I in semiconductors without moments, whose shifts lay from 0.3 eV below rough measured ones to 1.7 above them."}, "notes": ["The hole leaves the supercell charged. The screening part includes a correction of +0.28 eV for its periodic images, with the electrons' permittivity of 6.3 to 7.0 that our DFT code gives in r²SCAN.", "Counted from the valence band's top, as the known error's measurements of such crystals are too, a shift tells as much of that top as of the atom's charge. Counted from the Fermi level, as most spectra are, the line would lie higher by up to that top's real distance from the conduction band. The top is r²SCAN's, whose error differs between kinds of state, so a small shift between two crystals with unlike tops may be the functional's.", "The reference is counted from its valence band's top, so the shift is higher than it would be from its Fermi level, by up to its gap. The reference's hole is corrected for its periodic images, and that is subtracted with it.", "A positive shift is a higher binding energy than the reference's. The initial-state part is from the level's depth in the ground state, and the screening part is positive where the hole is screened less well than in the reference. Satellites, vibrations and surfaces are left out.", "The level's depth is from the crystal's own cell, and the screening part from two runs of the supercell with the same settings, with the hole and without. There the hole's atom is a species of its own, and the others may have softer PAW files.", "The reference was calculated at its measured structure.", "The remaining notes are on the crystal's structure and ground state.", "Without spin–orbit coupling, the gap in r²SCAN+rVV10 of a halide of Tl or Pb is typically about 10% too narrow.", "With spin–orbit coupling a gap in r²SCAN+rVV10 is usually too narrow, so it needn't be nearer the real one than the gap without."], "caution": "The crystal's structure or ground state is in some doubt; see the notes after the results.", "values": {"binding_energy_from_the_valence_band_top_eV": 617.1, "binding_energy_shift_eV": -0.6, "initial_state_part_eV": -0.56, "screening_part_eV": -0.04, "counted_from": "the valence band's top", "reference_counted_from": "the valence band's top"}, "structure": {"cell": {"a": 8.177, "b": 4.59, "c": 9.634}, "sites": [["Pb", "4c", 0.2069, 0.25, 0.1237], ["I", "4c", 0.4689, 0.25, 0.8304], ["Cl", "4c", 0.3598, 0.25, 0.4405]], "relaxed_in": "r²SCAN+rVV10", "starting_structure": "a calculated one from the Materials Project"}, "ground_state": {"method": "r²SCAN+rVV10", "program": "our DFT code", "energy_above_hull_meV_per_atom": 0, "magnetic_order": "none"}, "notes_on_the_results": {"notes": ["The binding energy is that of I 3d5/2, on a scale that puts PbI₂ at 617.7 eV, which we worked out from the spectra of Gouadria et al., 2024. That value is good only to about half an eV.", "The remaining notes are on the crystal's structure and ground state.", "Learned potentials relaxed some other structures of this formula and put them higher, and DFT didn't calculate them, so one may still be lower."]}, "run_times": {"this_property": ["Our DFT code, r²SCAN DFPT permittivity and Born charges with their ground state (12 atoms, 45 k-points, further k-points of its own for the field's response): 21 s on 16 vCPUs (AMD EPYC).", "Our DFT code, r²SCAN DFPT permittivity and Born charges with their ground state (3 atoms, 240 k-points, further k-points of its own for the field's response): 26 s on 4 vCPUs (AMD EPYC).", "pydefect, image-charge correction, 2 runs: 2 s each on 4 vCPUs (AMD EPYC).", "Its runs, timed or not, include those on its reference."]}}